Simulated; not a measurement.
{"series": "Ions by the loss of X from Si(CF3)X3, in the gas", "what_changes": "the ligand X", "about": "These values are gathered from the members' own records, and the series may have further members that aren't given here. A pair of members is compared in the methods that have both. The methods disagree on it if two put it in opposite orders, each by more than any stated margin, and it's otherwise too close to tell if one is within that margin. Signs are counted likewise. A percentage is null where the mean size is within the margin. Agreement between methods doesn't show that they're right.", "quantities": [{"quantity": "the threshold at 0 K of dissociative attachment, with the electron on what is lost, in eV", "methods_and_checks": ["A threshold is the least energy that an electron has to bring for the parts at rest, with no barrier or resonance calculated, and a negative one means that the step gives out energy. Single points in PySCF, in a triple-zeta basis with diffuse functions (quadruple zeta for CCSD(T)), on ωB97X-D3(BJ) structures, with a shared spin–orbit shift and, unless the value is vertical, zero-point energy. A member may never have been made. Each ion has the lowest form that any start reached. Other isomers weren't searched for, and may lie lower. Thresholds of attachment aren't checked against measurements."], "members": [{"member": "e⁻ + SiH3(CF3) → SiH2(CF3) + H⁻ (X = H)", "ωB97M-V": 3.21, "PBE0-D3(BJ)": 3.17, "r²SCAN-D4": 3.08, "B2GP-PLYP-D3(BJ)": 3.37, "CCSD(T)": 3.24}, {"member": "e⁻ + SiMe3(CF3) → SiMe2(CF3) + CH3⁻ (X = Me)", "ωB97M-V": 4.04, "PBE0-D3(BJ)": 3.93, "r²SCAN-D4": 3.82, "B2GP-PLYP-D3(BJ)": 3.97, "CCSD(T)": 3.96}, {"member": "e⁻ + Si(CF3)Cl3 → Si(CF3)Cl2 + Cl⁻ (X = Cl)", "ωB97M-V": 1.22, "PBE0-D3(BJ)": 1.1, "r²SCAN-D4": 1.04, "B2GP-PLYP-D3(BJ)": 1.16, "CCSD(T)": 1.23}], "agreement": {"margin": 0.05, "all methods": {"on_each_member's_sign": {"agree": 3, "disagree": 0}, "on_each_pair's_order": {"agree": 3, "disagree": 0}}, "PBE0-D3(BJ) against ωB97M-V": {"on_each_member's_sign": {"agree": 3, "disagree": 0}, "on_each_pair's_order": {"agree": 3, "disagree": 0}, "mean_difference": -0.09, "mean_absolute_difference_as_percent_of_the_mean_size": 3.2, "mean_absolute_difference_in_changes_between_members_as_percent_of_their_mean_size": 2.8}, "r²SCAN-D4 against ωB97M-V": {"on_each_member's_sign": {"agree": 3, "disagree": 0}, "on_each_pair's_order": {"agree": 3, "disagree": 0}, "mean_difference": -0.177, "mean_absolute_difference_as_percent_of_the_mean_size": 6.3, "mean_absolute_difference_in_changes_between_members_as_percent_of_their_mean_size": 3.2}, "B2GP-PLYP-D3(BJ) against ωB97M-V": {"on_each_member's_sign": {"agree": 3, "disagree": 0}, "on_each_pair's_order": {"agree": 3, "disagree": 0}, "mean_difference": 0.01, "mean_absolute_difference_as_percent_of_the_mean_size": 3.4, "mean_absolute_difference_in_changes_between_members_as_percent_of_their_mean_size": 8.2}, "CCSD(T) against ωB97M-V": {"on_each_member's_sign": {"agree": 3, "disagree": 0}, "on_each_pair's_order": {"agree": 3, "disagree": 0}, "mean_difference": -0.0133, "mean_absolute_difference_as_percent_of_the_mean_size": 1.4, "mean_absolute_difference_in_changes_between_members_as_percent_of_their_mean_size": 3.9}}}, {"quantity": "the threshold at 0 K of dissociative ionisation, in eV", "methods_and_checks": ["A threshold is the least energy that an electron has to bring for the parts at rest, with no barrier or resonance calculated, and a negative one means that the step gives out energy. Single points in PySCF, in a triple-zeta basis with diffuse functions (quadruple zeta for CCSD(T)), on ωB97X-D3(BJ) structures, with a shared spin–orbit shift and, unless the value is vertical, zero-point energy. A member may never have been made. Each ion has the lowest form that any start reached. Other isomers weren't searched for, and may lie lower. The check that follows covers only the members that are marked as within it. On 16 measured thresholds of dissociative ionisation (of halomethanes, three hydrides and three carbonyls), ωB97M-V is off by a mean of 0.25 eV (2.1%), which passes the limit of 3% that was set beforehand, as do its trends."], "members": [{"member": "e⁻ + SiH3(CF3) → SiH2(CF3)⁺ (rearranged) + H + 2 e⁻ (X = H)", "note": "SiH2(CF3)⁺ has 1 stretched or broken C–F bond (2.76 Å) and 1 new Si–F contact at a bonding distance (1.57 Å). So this value isn't comparable with an intact ion's.", "ωB97M-V": 10.57, "PBE0-D3(BJ)": 10.64, "r²SCAN-D4": 10.6, "B2GP-PLYP-D3(BJ)": 10.5, "CCSD(T)": 10.61}, {"member": "e⁻ + SiMe3(CF3) → SiMe2(CF3)⁺ + CH3 + 2 e⁻ (X = Me)", "ωB97M-V": 11.21, "PBE0-D3(BJ)": 11.13, "r²SCAN-D4": 11.02, "B2GP-PLYP-D3(BJ)": 11.16, "CCSD(T)": 11.33}, {"member": "e⁻ + Si(CF3)Cl3 → Si(CF3)Cl2⁺ + Cl + 2 e⁻ (X = Cl)", "ωB97M-V": 12.94, "PBE0-D3(BJ)": 12.89, "r²SCAN-D4": 12.92, "B2GP-PLYP-D3(BJ)": 12.89, "CCSD(T)": 12.99}], "agreement": {"margin": 0.05, "all methods": {"on_each_member's_sign": {"agree": 3, "disagree": 0}, "on_each_pair's_order": {"agree": 3, "disagree": 0}}, "PBE0-D3(BJ) against ωB97M-V": {"on_each_member's_sign": {"agree": 3, "disagree": 0}, "on_each_pair's_order": {"agree": 3, "disagree": 0}, "mean_difference": -0.02, "mean_absolute_difference_as_percent_of_the_mean_size": 0.6, "mean_absolute_difference_in_changes_between_members_as_percent_of_their_mean_size": 6.3}, "r²SCAN-D4 against ωB97M-V": {"on_each_member's_sign": {"agree": 3, "disagree": 0}, "on_each_pair's_order": {"agree": 3, "disagree": 0}, "mean_difference": -0.06, "mean_absolute_difference_as_percent_of_the_mean_size": 0.7, "mean_absolute_difference_in_changes_between_members_as_percent_of_their_mean_size": 9.3}, "B2GP-PLYP-D3(BJ) against ωB97M-V": {"on_each_member's_sign": {"agree": 3, "disagree": 0}, "on_each_pair's_order": {"agree": 3, "disagree": 0}, "mean_difference": -0.0567, "mean_absolute_difference_as_percent_of_the_mean_size": 0.5, "mean_absolute_difference_in_changes_between_members_as_percent_of_their_mean_size": 0.8}, "CCSD(T) against ωB97M-V": {"on_each_member's_sign": {"agree": 3, "disagree": 0}, "on_each_pair's_order": {"agree": 3, "disagree": 0}, "mean_difference": 0.07, "mean_absolute_difference_as_percent_of_the_mean_size": 0.6, "mean_absolute_difference_in_changes_between_members_as_percent_of_their_mean_size": 3.4}}}, {"quantity": "the threshold at 0 K of dissociative attachment, with the electron on what remains, in eV", "methods_and_checks": ["A threshold is the least energy that an electron has to bring for the parts at rest, with no barrier or resonance calculated, and a negative one means that the step gives out energy. Single points in PySCF, in a triple-zeta basis with diffuse functions (quadruple zeta for CCSD(T)), on ωB97X-D3(BJ) structures, with a shared spin–orbit shift and, unless the value is vertical, zero-point energy. A member may never have been made. Each ion has the lowest form that any start reached. Other isomers weren't searched for, and may lie lower. Thresholds of attachment aren't checked against measurements."], "members": [{"member": "e⁻ + SiH3(CF3) → SiH2(CF3)⁻ + H (X = H)", "ωB97M-V": 1.68, "PBE0-D3(BJ)": 1.66, "r²SCAN-D4": 1.69, "B2GP-PLYP-D3(BJ)": 1.76, "CCSD(T)": 1.72}, {"member": "e⁻ + SiMe3(CF3) → SiMe2(CF3)⁻ + CH3 (X = Me)", "ωB97M-V": 2.28, "PBE0-D3(BJ)": 2.3, "r²SCAN-D4": 2.15, "B2GP-PLYP-D3(BJ)": 2.28, "CCSD(T)": 2.22}, {"member": "e⁻ + Si(CF3)Cl3 → Si(CF3)Cl2⁻ + Cl (X = Cl)", "ωB97M-V": 1.65, "PBE0-D3(BJ)": 1.73, "r²SCAN-D4": 1.8, "B2GP-PLYP-D3(BJ)": 1.68, "CCSD(T)": 1.66}], "agreement": {"margin": 0.05, "all methods": {"on_each_member's_sign": {"agree": 3, "disagree": 0}, "on_each_pair's_order": {"agree": 2, "disagree": 1}}, "PBE0-D3(BJ) against ωB97M-V": {"on_each_member's_sign": {"agree": 3, "disagree": 0}, "on_each_pair's_order": {"agree": 2, "disagree": 0, "too_close_to_tell": 1}, "mean_difference": 0.0267, "mean_absolute_difference_as_percent_of_the_mean_size": 2.1, "mean_absolute_difference_in_changes_between_members_as_percent_of_their_mean_size": 15.9}, "r²SCAN-D4 against ωB97M-V": {"on_each_member's_sign": {"agree": 3, "disagree": 0}, "on_each_pair's_order": {"agree": 2, "disagree": 0, "too_close_to_tell": 1}, "mean_difference": 0.01, "mean_absolute_difference_as_percent_of_the_mean_size": 5.2, "mean_absolute_difference_in_changes_between_members_as_percent_of_their_mean_size": 44.4}, "B2GP-PLYP-D3(BJ) against ωB97M-V": {"on_each_member's_sign": {"agree": 3, "disagree": 0}, "on_each_pair's_order": {"agree": 2, "disagree": 0, "too_close_to_tell": 1}, "mean_difference": 0.0367, "mean_absolute_difference_as_percent_of_the_mean_size": 2.0, "mean_absolute_difference_in_changes_between_members_as_percent_of_their_mean_size": 12.7}, "CCSD(T) against ωB97M-V": {"on_each_member's_sign": {"agree": 3, "disagree": 0}, "on_each_pair's_order": {"agree": 2, "disagree": 0, "too_close_to_tell": 1}, "mean_difference": -0.00333, "mean_absolute_difference_as_percent_of_the_mean_size": 2.0, "mean_absolute_difference_in_changes_between_members_as_percent_of_their_mean_size": 15.9}}}]}